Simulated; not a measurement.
{"formula": "Sn4P3", "space_group": "R-3m", "property": "phonon-limited electrical resistivity", "method": {"name": "Harmonic phonons and their coupling to the electrons by linear response in PBEsol, with spin–orbit coupling, and then the Boltzmann equation, whose result our own script scales to the converged plasma energy", "program": "dft", "known_error": "In our tests on 16 heavy metals it gave 0.6 to 1.3 times the measured resistivities, and typically 0.85 times."}, "notes": ["The mesh of phonons stands for a supercell 15 Å wide. The electrons' smearing of 0.4 eV, with which the phonons were calculated, can hide a weak charge-density wave. For the sums over the Fermi surface, the phonons and their coupling were interpolated onto a much denser mesh.", "The resistivity that is given without an axis is the inverse of the conductivity's mean over directions, the mean free path is a mean too, and the plasma energy a root mean square.", "In our tests on 19 superconductors, which were without spin–orbit coupling, λ in PBEsol missed the value inferred from experiment by a factor of 1.4 on average.", "It's in PBEsol since we don't run r²SCAN's linear response with spin–orbit coupling.", "The remaining notes are on the crystal's structure and ground state.", "r²SCAN puts grey tin, the reference for Sn, about 0.1 eV per atom too far below white tin, the metal (against the real difference in Mehl et al., arXiv:2010.07168). So a metal's formation energy can be about 0.1 eV too high for each Sn atom, as our fit to measured intermetallics also finds, with a wide scatter. That changes its energy above the hull only where elemental Sn is a competing phase."], "caution": "Some of these results are doubtful; see the notes after them.", "structure": {"cell": {"a": 3.987, "c": 35.571}, "sites": [["Sn", "6c", 0, 0, 0.1334], ["Sn", "6c", 0, 0, 0.2898], ["P", "3a", 0, 0, 0], ["P", "6c", 0, 0, 0.4289]], "relaxed_in": "r²SCAN", "starting_structure": "a calculated one from the Materials Project"}, "values": {"resistivity_300K_microohm_cm": 19, "resistivity_by_axis_300K_microohm_cm": {"a": 15, "c": 35}, "resistivity_rise_300K_percent_per_K": 0.37, "resistivity_77K_microohm_cm": 2.7, "resistivity_of_8nm_wire_along_best_of_three_axes_300K_microohm_cm": 30, "current_weighted_mean_free_path_300K_nm": 10, "drude_lifetime_300K_fs": 11, "electronic_thermal_conductivity_by_wiedemann_franz_300K_W_per_m_K": 39, "plasma_energy_eV": 5.0, "plasma_energy_by_axis_eV": {"a": 5.5, "c": 3.7}, "root_mean_square_fermi_speed_1e6_m_per_s": 0.87, "states_of_both_spins_at_fermi_level_per_eV_per_atom": 0.29, "electron_phonon_coupling_lambda": 0.43, "transport_electron_phonon_coupling": 0.42, "phonon_energy_below_which_half_of_the_transport_coupling_lies_meV": 23, "phonon_energy_below_which_half_of_the_resistivity_at_77K_lies_meV": 12}, "ground_state": {"method": "r²SCAN", "program": "dft", "energy_above_hull_meV_per_atom": 35, "magnetic_order": "none"}, "notes_on_the_results": {"notes": ["The values aren't for the structure given, but for the one to which it relaxes again in PBEsol without spin–orbit coupling, where its volume is 3.0% smaller.", "In μΩ cm, the resistivity is 1207 times the transport coupling, λ_tr, over the square of the plasma energy in eV, times 0.95 for how fully 300 K excites the phonons, and times 0.98 for the rest: the current favours the states that scatter least, and the bands change within kT of the Fermi level. The rise with temperature and the value at 77 K are by Ziman's formula, which at 77 K lay 10 to 80% above the full Boltzmann equation in our tests.", "The wire is a square one along a, the best of three directions at right angles, whose walls scatter every electron diffusely. Wires in other directions may differ: in our two tests on cubic metals, they gave up to 7% more in NiAl, and about twice as much in ReO₃.", "The mean free path isn't scaled to the converged plasma energy, and its convergence with the mesh for the Fermi surface wasn't checked. With an eighth of the points on the mesh for the Fermi surface, the resistivity comes out 2% lower, and changes by up to 2% along single directions, and the wire's differs by under 1%. The full mesh's density of states is within 3% of the converged one. The phonons' own mesh wasn't refined. At q = (0, 0, 1.5) and q = (0.5, 0, 0.5) in the reciprocal axes of the cell that is given, where a distortion would double the primitive cell, the phonons are merely interpolated, so an instability there could be missed."]}, "run_times": {"this_property": ["PBEsol single point (7 atoms, 100 k-points): 3 s on 4 vCPUs (AMD EPYC).", "PBEsol relaxation (7 atoms, 338 k-points, 7 steps): 8 s on 4 vCPUs (AMD EPYC).", "PBEsol relaxation (7 atoms, 675 k-points, 5 steps): 8 s on 16 vCPUs (Intel Xeon).", "PBEsol+SOC DFPT electron–phonon coupling with its ground state, Boltzmann resistivity and Eliashberg equations (7 atoms, 128 k-points, 16-point q-mesh, 3,456-point fine k- and q-mesh): 25 min on 60 vCPUs (Intel Xeon).", "Together these used 25 vCPU-hours."]}}